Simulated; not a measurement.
{"formula": "Y3IrPd2", "space_group": "Cmmm", "property": "relaxed structure and formation energy", "method": {"name": "r²SCAN", "program": "our DFT code", "known_error": "On alloys and other crystals with few anions or none in our tests, it missed measured formation enthalpies by 0.05 eV per atom and volumes by 1.5% on average. Its competing phases and elements may have used any of our builds. Put on one zero, their energies agreed within 0.13 meV per atom in nine of ten, but about one magnetic run in fifty ended in another state."}, "notes": ["A learned potential took the relaxation's first steps, and DFT finished it. No distortion of lower symmetry was looked for, except any that an order of spins or orbitals brings, so the crystal may be unstable against one.", "The values with spin–orbit coupling rest on a further run, with no atom moved. All the others leave it out. In our tests on six compounds, our DFT code and VASP differed by 0.01 eV per atom on average in the coupling's effect on the formation energy.", "The hull is built from a list of measured and predicted phases of these elements, in the same method. Most of those were relaxed by a learned potential and then loosely by DFT, which in a few left the potential's cell as it was.", "In our tests the cohesive energies of 22 transition metals missed by 0.4 eV per atom on average, and a compound carries its elements' errors in proportion.", "The states at the Fermi level are averaged over about 0.1 eV.", "A label such as Y1 counts that element's sites, in the structure's order.", "The formation energy is relative to hcp Y (ferromagnetic in r²SCAN, unlike the real metal; the moments lower that metal by about 40 meV per Y atom), fcc Ir and fcc Pd (ferromagnetic in r²SCAN, unlike the real metal; the moments lower that metal by about 10 meV per Pd atom).", "Our list of phases has no other structure of this formula, so none was compared."], "values": {"formation_energy_eV_per_atom": -0.905, "energy_above_hull_meV_per_atom": 18, "cohesive_energy_eV_per_atom": 5.52, "band_gap_eV": 0.0, "states_at_fermi_level_per_eV_per_atom": 0.51, "unenhanced_sommerfeld_coefficient_mJ_per_K2_per_mol_of_atoms": 1.2, "density_g_per_cm3": 8.9, "volume_Å3_per_atom": 20.9, "magnetic_order": "none", "formation_energy_with_spin_orbit_eV_per_atom": -0.894, "band_gap_with_spin_orbit_eV": 0.0, "states_at_fermi_level_with_spin_orbit_per_eV_per_atom": 0.53, "dimensions_of_bonding": 3, "is_polar": false, "nearest_neighbours_Å": {"Y–Ir": 2.96, "Y–Pd": 2.98}, "neighbours": {"Y1": "2 Ir at 2.96 Å, 6 Pd (2 at 2.98 and 4 at 3.03 Å) and 6 Y (1 at 3.41, 4 at 3.49 and 1 at 3.56 Å)", "Y2": "3 Ir at 2.97 Å, 5 Pd (2 at 3.00, 2 at 3.04 and 1 at 3.07 Å) and 6 Y at 3.37 to 3.60 Å", "Ir": "8 Y (2 at 2.96 and 6 at 2.97 Å) and 4 Pd (2 at 3.44 and 2 at 3.48 Å)", "Pd1": "8 Y (4 at 2.98 and 4 at 3.00 Å), 4 Ir at 3.44 Å and 2 Pd at 3.48 Å", "Pd2": "8 Y (4 at 3.03 and 4 at 3.07 Å) and 6 Pd (4 at 3.47 and 2 at 3.48 Å)", "Pd3": "8 Y (2 at 3.00, 2 at 3.03 and 4 at 3.04 Å), 4 Pd (2 at 3.45 and 2 at 3.47 Å) and 2 Ir at 3.48 Å"}, "shortest_distances_of_other_pairs_Å": {"Ir–Ir": 3.51}, "lowest_mixture_of_other_formulas": [{"formula": "Y2IrPd", "space_group": "Fm-3m", "share_of_atoms": 0.667, "formation_energy_eV_per_atom": -0.924, "structure_is_from": "the Materials Project"}, {"formula": "YPd", "space_group": "Cmcm", "share_of_atoms": 0.333, "formation_energy_eV_per_atom": -0.921, "structure_is_from": "the Materials Project"}], "energy_above_that_mixture_meV_per_atom": 18}, "structure": {"cell": {"a": 4.898, "b": 14.696, "c": 6.968}, "sites": [["Y", "4k", 0, 0, 0.2446], ["Y", "8n", 0, 0.3311, 0.2419], ["Ir", "4i", 0, 0.1643, 0], ["Pd", "2b", 0.5, 0, 0], ["Pd", "2c", 0.5, 0, 0.5], ["Pd", "4j", 0, 0.1673, 0.5]], "relaxed_in": "r²SCAN", "before_relaxation": {"source": "a calculated one from the Alexandria database", "space_group": "Cmmm", "cell": {"a": 4.927, "b": 14.761, "c": 7.017}, "sites": [["Y", "4k", 0, 0, 0.244], ["Y", "8n", 0, 0.3307, 0.2419], ["Ir", "4i", 0, 0.1644, 0], ["Pd", "2b", 0.5, 0, 0], ["Pd", "2c", 0.5, 0, 0.5], ["Pd", "4j", 0, 0.1665, 0.5]]}}, "notes_on_the_results": {"notes": ["No lower state came from starting with parallel or opposed spins."]}, "run_times": {"relaxation_and_ground_state": ["The learned potential PET-MAD, first guess at the structure, which DFT may not use (12 atoms): 11 s on 4 vCPUs (Intel Xeon).", "Our DFT code, r²SCAN single point, 7 runs (12 atoms): from 15 s to 38 s (both of those: 144 k-points, spin-polarised, light settings) on 4 vCPUs (AMD EPYC), summing to 2.4 min.", "Our DFT code, r²SCAN single point, 5 runs: from 9 s (12 atoms, 360 k-points) to 28 s (24 atoms, 80 k-points, spin-polarised, light settings) on 16 vCPUs (AMD EPYC), summing to 94 s.", "Our DFT code, r²SCAN relaxation (12 atoms, 144 k-points, 4 steps): 11 s on 16 vCPUs (AMD EPYC).", "Our DFT code, r²SCAN single point with band energies (12 atoms, 200 k-points, bands at 190 k-points): 11 s on 16 vCPUs (AMD EPYC).", "Our DFT code, r²SCAN single point with density of states (12 atoms, 72 k-points, 576-point k-mesh for the density of states): 9 s on 16 vCPUs (AMD EPYC).", "Our DFT code, r²SCAN+SOC single point with density of states (12 atoms, 72 k-points, 576-point k-mesh for the density of states): 39 s on 16 vCPUs (AMD EPYC).", "Together these used 54 vCPU-minutes."]}}